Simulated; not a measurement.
{"formula": "Rb3MnSc2S6", "space_group": "C2/m", "property": "refractive index and optical absorption", "method": {"name": "r²SCAN by independent particles, moved to HSE06's gap, without excitons, local fields, phonons or spin–orbit coupling", "program": "dft", "known_error": "We have no test on magnets, and in our tests on 54 other crystals with direct gaps over 1.2 eV, it missed the refractive index measured below the gap by 3% on average."}, "notes": ["In a magnet one shift for all transitions is crude, and those within an ion's own shell, which colour many such crystals, are missing.", "The onsets share the error of HSE06's gap. In our tests on 44 magnetic insulators of 3d metals, HSE06 missed the measured gap, mostly an edge of absorption, by 0.7 eV on average, and was usually too wide.", "The remaining notes are on the crystal's structure and ground state.", "r²SCAN can choose the wrong magnetic order, or give one to a crystal that really has none."], "caution": "Some of these results are doubtful; see the notes after them.", "structure": {"cell": {"a": 6.752, "b": 11.217, "c": 7.916, "beta": 107.38}, "sites": [["Rb", "2a", 0, 0, 0], ["Rb", "4g", 0, 0.3283, 0], ["Mn", "2d", 0, 0.5, 0.5], ["Sc", "4h", 0, 0.1628, 0.5], ["S", "4i", 0.2216, 0, 0.6936], ["S", "8j", 0.2144, 0.3416, 0.6741]], "relaxed_in": "r²SCAN", "starting_structure": "a calculated one from the Alexandria database"}, "values": {"refractive_index_at_long_wavelengths": 2.37, "electronic_permittivity": 5.61, "refractive_index_at_589_nm": 2.7, "refractive_index_at_589_nm_by_polarisation": {"at 16° from c": 2.32, "at 34° from a": 2.65, "along b": 3.08}, "birefringence_at_long_wavelengths": 0.322, "birefringence_at_589_nm": 0.757, "abbe_number": null, "onset_of_direct_absorption_at_1_per_μm_eV": 1.46, "onset_above_band_gap_eV": 0.05, "onset_of_direct_absorption_at_10_per_μm_eV": 2.79, "direct_absorption_at_589_nm_per_μm": 4.6, "efficiency_of_an_ideal_solar_cell_0.5_μm_thick_by_direct_absorption_percent": 22.4}, "ground_state": {"method": "r²SCAN", "program": "dft", "energy_above_hull_meV_per_atom": 58, "magnetic_order": "antiferromagnetic", "kind_of_order_is_decided_in_this_method": false}, "notes_on_the_results": {"notes": ["Every transition is moved up by 0.71 eV, which makes the least direct gap 1.46 eV, as in HSE06. The band gap in HSE06 is 1.42 eV, and without phonons nothing is absorbed between the two.", "The transition across r²SCAN's least direct gap is forbidden or nearly so: its Kane energy 2|p|²/m is under 0.01 eV. The first transition at that point whose mean Kane energy is 1 eV or more lies 2.46 eV higher.", "Some polarisation reaches 1 per μm at 1.46 eV, but from 1.59 to 1.80 eV none does, and only at 2.38 eV do they all. The first polarisation lies at 34° from a and the last at 16° from c, 67° apart. In between, the strongest absorption falls back to 0.00 per μm, at 1.69 eV.", "Up to 8 eV, the mean ε₂, smoothed by 0.1 eV, has peaks of 1.5 at 2.2 eV, 6.0 at 4.2 eV, 5.8 at 5.7 eV and 5.5 at 6.5 eV.", "Light of 589 nm lies above the direct gap, so the index there is the real part of a complex one, which we haven't tested and which can change fast with the wavelength. The mean index doesn't rise from 656 nm to 486, where it is 2.67 and 2.62, so it has no Abbe number.", "Sunlight (AM1.5G) offers 32.2 mA/cm² above the band gap of 1.42 eV, of which a film 500 nm thick on a mirror, with no reflection at its front, absorbs 21.9. With only the radiative loss of a perfect absorber with that gap, a film's efficiency would be 22.4%.", "A weaker band lies below the main absorption, and the onset at 1 per μm may be either's.", "The remaining notes are on the crystal's structure and ground state.", "The magnetic order is undecided, since the lowest states are too close to rank with confidence.", "The gap depends on the order: in r²SCAN and on the same k-points, another state, with a net moment of 4.0 μB per formula unit, has a gap that is 0.09 eV narrower.", "Without a U, the gap in r²SCAN of a compound with moments on an open d shell can be several times too narrow."]}, "run_times": {"this_property": ["HSE06 single point with band energies (24 atoms, 18 k-points, bands at 8 k-points, spin-polarised): 80 s on 32 vCPUs (Intel Xeon).", "r²SCAN single point with independent-particle optics (24 atoms, 90 k-points, 235 bands, k·p interpolation between the k-points, spin-polarised): 4.1 min on 16 vCPUs (Intel Xeon).", "r²SCAN single point with independent-particle optics (24 atoms, 90 k-points, 1 k-point for the optics, 66 empty bands, spin-polarised): 67 s on 16 vCPUs (Intel Xeon).", "Together these used 2.1 vCPU-hours."]}}